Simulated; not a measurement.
{"formula": "NiPd8Cu2", "space_group": "C2/m", "property": "relaxed structure and formation energy", "method": {"name": "r²SCAN", "program": "dft", "known_error": "On magnetic metals in our tests, it missed measured formation enthalpies by 0.08 eV per atom and volumes by 2% on average. Its competing phases and elements may have used any of our builds. Put on one zero, their energies agreed within 0.13 meV per atom in nine of ten, but about one magnetic run in fifty ended in another state."}, "notes": ["A learned potential took the relaxation's first steps, and DFT finished it. No distortion of lower symmetry was looked for, except any that an order of spins or orbitals brings, so the crystal may be unstable against one.", "The hull is built from a list of measured and predicted phases of these elements, in the same method. Most of those were relaxed by a learned potential and then loosely by DFT, which in a few left the potential's cell as it was.", "In our tests the cohesive energies of 22 transition metals missed by 0.4 eV per atom on average, and a compound carries its elements' errors in proportion.", "The states at the Fermi level are averaged over about 0.1 eV.", "A label such as Pd1 counts that element's sites, in the structure's order.", "The formation energy is relative to ferromagnetic fcc Ni, fcc Pd (ferromagnetic in r²SCAN, unlike the real metal; the moments lower that metal by about 10 meV per Pd atom) and fcc Cu.", "Our list of phases has no other structure of this formula, so none was compared.", "r²SCAN can give a metal moments that are too large, or that the real one lacks, and can choose the wrong order."], "structure": {"cell": {"a": 13.721, "b": 3.872, "c": 6.079, "beta": 106.43}, "sites": [["Ni", "2a", 0, 0, 0], ["Pd", "4i", 0.0945, 0, 0.4505], ["Pd", "4i", 0.1812, 0, 0.9127], ["Pd", "4i", 0.361, 0, 0.8102], ["Pd", "4i", 0.4539, 0, 0.2684], ["Cu", "4i", 0.2733, 0, 0.3641]], "relaxed_in": "r²SCAN", "before_relaxation": {"source": "a calculated one from the Alexandria database", "space_group": "C2/m", "cell": {"a": 13.861, "b": 3.899, "c": 6.156, "beta": 106.19}, "sites": [["Ni", "2a", 0, 0, 0], ["Pd", "4i", 0.0944, 0, 0.4527], ["Pd", "4i", 0.181, 0, 0.9131], ["Pd", "4i", 0.3615, 0, 0.8113], ["Pd", "4i", 0.4538, 0, 0.268], ["Cu", "4i", 0.2729, 0, 0.3646]]}}, "values": {"formation_energy_eV_per_atom": -0.034, "energy_above_hull_meV_per_atom": 19, "cohesive_energy_eV_per_atom": 4.15, "band_gap_eV": 0.0, "states_at_fermi_level_per_eV_per_atom": 0.91, "unenhanced_sommerfeld_coefficient_mJ_per_K2_per_mol_of_atoms": 2.14, "density_g_per_cm3": 11.12, "volume_Å3_per_atom": 14.08, "magnetic_order": "ferromagnetic", "kind_of_order_is_decided_in_this_method": true, "net_moment_μB_per_formula_unit": 2.98, "dimensions_of_bonding": 3, "is_polar": false, "nearest_neighbours_Å": {"Pd–Cu": 2.64, "Ni–Pd": 2.68, "Pd–Pd": 2.68}, "neighbours": {"Ni": "12 Pd (4 at 2.68, 4 at 2.72 and 4 at 2.73 Å) [cuboctahedron]", "Pd1": "3 Cu (1 at 2.65 and 2 at 2.67 Å), 1 Ni at 2.68 Å and 8 Pd at 2.68 to 2.82 Å [cuboctahedron]", "Pd2": "3 Cu (1 at 2.68 and 2 at 2.75 Å), 1 Ni at 2.68 Å and 8 Pd at 2.69 to 2.73 Å [cuboctahedron]", "Pd3": "3 Cu (1 at 2.64 and 2 at 2.68 Å), 7 Pd at 2.68 to 2.73 Å and 2 Ni at 2.73 Å [cuboctahedron]", "Pd4": "9 Pd at 2.69 to 2.78 Å, 1 Cu at 2.70 Å and 2 Ni at 2.72 Å [cuboctahedron]", "Cu": "10 Pd at 2.64 to 2.75 Å and 2 Cu at 2.74 Å [cuboctahedron]"}, "shortest_distances_of_other_pairs_Å": {"Ni–Cu": 3.78, "Ni–Ni": 3.87}, "lowest_mixture_of_other_formulas": [{"formula": "PdCu", "space_group": "Pm-3m", "share_of_atoms": 0.364, "formation_energy_eV_per_atom": -0.124, "structure_is_from": "the Materials Project"}, {"formula": "NiPd3", "space_group": "P4/mmm", "share_of_atoms": 0.364, "formation_energy_eV_per_atom": -0.023, "structure_is_by_analogy": true}, {"formula": "Pd", "share_of_atoms": 0.273}], "energy_above_that_mixture_meV_per_atom": 19}, "run_times": {"relaxation_and_ground_state": ["The learned potential PET-OMat, first guess at the structure, which DFT may not use (11 atoms): 8 s on 4 vCPUs (Intel Xeon).", "r²SCAN single point, 2 runs (11 atoms): 19 s (225 k-points, light settings) and 29 s (72 k-points, spin-polarised) on 4 vCPUs (Intel Xeon).", "r²SCAN single point, 15 runs (spin-polarised): from 15 s (11 atoms, 225 k-points, light settings) to 3.4 min (22 atoms, 300 k-points) on 16 vCPUs, summing to 13 min.", "r²SCAN relaxation, 4 runs (spin-polarised): from 27 s (11 atoms, 240 k-points, 5 steps) to 2.8 min (22 atoms, 144 k-points, 6 steps) on 16 vCPUs (AMD EPYC), summing to 6.1 min.", "r²SCAN single point with band energies (11 atoms, 588 k-points, bands at 404 k-points, spin-polarised): 98 s on 16 vCPUs (AMD EPYC).", "Together these used 5.7 vCPU-hours."]}}